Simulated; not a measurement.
{"formula": "Rh2O3", "space_group": "Pbca", "property": "orbital make-up of the electronic states", "method": {"name": "r²SCAN, with Löwdin's projections of the states", "program": "our DFT code", "known_error": "In our tests on 61 crystals, our DFT code and VASP agreed within 0.05 eV on a centre and 1 point on a share nine times in ten, but another choice of orbitals often changes a share by 10 to 60% of itself, and typically moves a centre by 0.1 eV, or by 0.3 for an early metal's d and 0.7 for a metal's p."}, "notes": ["Our DFT code projects the states on free atoms' orbitals, made orthogonal by Löwdin's method, and our own script averages over energy, so counts and shares are approximate.", "A shell's centre is the mean energy of the middle 80% of its filled states, over all its element's atoms, and its marks are the means around their 10% and 90% points. Its count includes its share of the bonds, so a formally empty shell has one too.", "What a shell has below the lowest energy that is counted, as in the 2s bands of N, O and F, is left out, so its count can be short.", "Energies are from the valence-band top, and states are counted down to −12 eV. A shell may have gaps between its marks, so its centre is a mean and needn't be a level. Weight in a distant band can pull a mark far out, and the centre too.", "The shares of the highest filled and the lowest empty state are means over any states that are degenerate with them. Those within 0.3 eV can differ, since a flatter band nearby can outweigh that state.", "The rest of the states lies in shells that aren't named, such as most elements' outer s, or in no orbital, as between the atoms. Most metals' empty p shells aren't projected on, so their neighbours' counts and shares take in part of that weight."], "caution": "The crystal's structure or ground state is in some doubt; see the notes after the results.", "values": {"filled_shells": {"Rh 4d": {"electrons_per_atom": 7.3, "centre_eV": -2.63, "lower_mark_eV": -7.0, "upper_mark_eV": -0.6}, "O 2p": {"electrons_per_atom": 4.8, "centre_eV": -5.3, "lower_mark_eV": -7.5, "upper_mark_eV": -1.8}}, "shares_within_0.3_eV_of_the_valence_band_top_percent": {"Rh 4d": 72, "O 2p": 25, "the rest": 2}, "shares_within_0.3_eV_of_the_conduction_band_bottom_percent": {"Rh 4d": 70, "O 2p": 17, "the rest": 13}, "shares_of_the_highest_filled_state_percent": {"Rh 4d": 71, "O 2p": 25, "the rest": 4}, "shares_of_the_lowest_empty_state_percent": {"Rh 4d": 72, "O 2p": 17, "the rest": 11}}, "structure": {"cell": {"a": 5.159, "b": 5.452, "c": 14.738}, "sites": [["Rh", "8c", 0.0008, 0.1795, 0.0758], ["Rh", "8c", 0.0008, 0.25, 0.8217], ["O", "8c", 0.1431, 0.1108, 0.2028], ["O", "8c", 0.1509, 0.6589, 0.5522], ["O", "8c", 0.1993, 0.533, 0.8756]], "relaxed_in": "r²SCAN", "starting_structure": "a calculated one from the Materials Project"}, "ground_state": {"method": "r²SCAN", "program": "our DFT code", "energy_above_hull_meV_per_atom": 0, "magnetic_order": "none"}, "notes_on_the_results": {"notes": ["The remaining notes are on the crystal's structure and ground state.", "In our tests on compounds of Rh, Ir, Pd, Pt or Au with oxygen or a halogen, so narrow a gap in r²SCAN was typically 45 to 65% narrower than HSE06's, which may itself be too wide."]}, "run_times": {"this_property": ["Our DFT code, r²SCAN single point with density of states (40 atoms, 108 k-points, 440-point k-mesh for the density of states): 85 s on 16 vCPUs (AMD EPYC)."]}}